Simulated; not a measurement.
{"formula": "Ag4HgGe2S7", "space_group": "Cc", "property": "point defect", "of": {"defect": "Ag on Hg's site"}, "method": {"name": "r²SCAN supercell at one k-point, searched from several starting structures in PBEsol, corrected for its size, and set against HSE06's band edges", "program": "VASP 6.6.1, with our DFT code for the band edges and the permittivity, and pydefect 0.10.1 for the correction", "known_error": "This sort of defect wasn't checked systematically, but donors' levels deeper than 0.1 eV were 0.4 eV from measured ones on average, and anion vacancies' 0.6 eV; formation energies were 0.5 eV off for Schottky and Frenkel pairs, nearly all in halides, and a like calculation of neutral oxygen vacancies was 0.8 eV off."}, "notes": ["Charges from +1 to −3 were calculated, in a supercell of 84 atoms whose images lie 10.6 Å apart. There, at one mean-value k-point, away from Γ, VASP relaxed 16 defect structures with PBEsol, and then, with r²SCAN, the best at each charge that the defect held. A relaxation stops, often at its first step in the second functional, once it is predicted to gain under 4 meV more in the first or 8 meV in the second, and that gain is counted. One that runs out of steps may have up to 50 meV left. The size correction (after Kumagai and Oba) uses a static permittivity of 11.6 to 14.5 by axis.", "Where Ag has a partly filled d or f shell, its levels are less sure, since r²SCAN misplaces such a shell.", "Only the nearest neighbours are listed, so longer bonds may be left out.", "The remaining notes are on the crystal's structure and ground state.", "r²SCAN puts Cu's and Ag's filled d levels too high, so such a compound's gap is typically 0.6 to 1.1 eV too narrow, and can close."], "caution": "Some of these results are doubtful; see the notes after them.", "structure": {"cell": {"a": 17.621, "b": 6.818, "c": 10.585, "beta": 92.79}, "sites": [["Ag", "4a", 0, 0.1067, 0], ["Ag", "4a", 0.0644, 0.2815, 0.3645], ["Ag", "4a", 0.2144, 0.3136, 0.0716], ["Ag", "4a", 0.2775, 0.1711, 0.4555], ["Hg", "4a", 0.4293, 0.1648, 0.186], ["Ge", "4a", 0.1385, 0.179, 0.7119], ["Ge", "4a", 0.3487, 0.3291, 0.7844], ["S", "4a", 0.0495, 0.3299, 0.8215], ["S", "4a", 0.1074, 0.1254, 0.1683], ["S", "4a", 0.1638, 0.3384, 0.5404], ["S", "4a", 0.2439, 0.1703, 0.8556], ["S", "4a", 0.3147, 0.3594, 0.2522], ["S", "4a", 0.3902, 0.1855, 0.6122], ["S", "4a", 0.4342, 0.2882, 0.9418]], "relaxed_in": "r²SCAN", "starting_structure": "a calculated one from the Materials Project"}, "values": {"host_band_gap_eV": 1.62, "stable_charges": [0, -1], "transition_levels": [{"charges": "0/-1", "above_valence_band_eV": 0.09, "below_conduction_band_eV": 1.53, "kind": "shallow acceptor"}], "formation_energy_with_fermi_level_at_valence_band_top_eV": {"0": 0.68, "-1": 0.78}, "formation_energy_with_fermi_level_in_mid_gap_eV": -0.04, "growth_for_these_energies": {"favours_the_defect": "most", "chemical_potentials_from_elements_at_0_K_eV": {"Ag": -0.26, "Hg": -0.59}, "in_equilibrium_with": ["elemental S", "solid Ag₂GeS₃ from our own calculations", "solid Ag₈GeS₆ from the Materials Project"]}, "opposite_growth": {"chemical_potentials_from_elements_at_0_K_eV": {"Ag": -0.01, "Hg": 0.0}, "in_equilibrium_with": ["elemental Hg", "solid Ag₂HgGeS₄ from the Materials Project", "solid GeS₂ from the Materials Project"], "adds_to_formation_energy_eV": 0.33}}, "ground_state": {"method": "r²SCAN", "program": "our DFT code", "energy_above_hull_meV_per_atom": 3, "magnetic_order": "none"}, "notes_on_the_results": {"notes": ["Aligned by the mean electrostatic potential, HSE06's valence-band top lies 0.49 eV below r²SCAN's, and its conduction-band bottom 0.21 eV above r²SCAN's, whose gap is 0.92 eV with the supercell's settings. These values leave out spin–orbit coupling, which hardly changes the ground state's gap. Unless it is said below, a deep level stays put while those edges move, so its depth changes by that edge's shift.", "The level (0/−1) is shallow: no deeper state of its hole was found by a search that began in PBEsol, and a hydrogen-like model with a calculated band mass of 1.2 free-electron masses binds it by roughly 0.092 eV.", "At a charge of −1, it has 4 S at 2.48 to 2.73 Å, where Hg had 4 S at 2.50 to 2.72 Å.", "These energies put the crystal 3 meV per atom above its competing phases of other formulas, which is within the functional's error, so it is taken as level with them, which narrows the chemical potentials' range or fixes them.", "With the Fermi level at the valence-band top, the formation energy is 1.65 eV at a charge of +1. By these runs that charge is never stable, and in a larger cell the defect may not keep it.", "With the Fermi level less than 0.85 eV below the conduction-band bottom its energy is below zero, so it would form until it had pushed the Fermi level back."]}, "run_times": {"this_property": ["Our DFT code, HSE06 single point with band energies (28 atoms, 30 k-points, bands at 3 k-points): 9.1 min on 32 vCPUs (AMD EPYC).", "Our DFT code, r²SCAN single point with band energies (28 atoms, 30 k-points, bands at 4 k-points): 18 s on 16 vCPUs (AMD EPYC).", "Our DFT code, r²SCAN DFPT Γ-point phonons, permittivity and Born charges with their ground state (28 atoms, 45 k-points, 144-point k-mesh for the density and further k-points of its own for the field's response): 14 min on 16 vCPUs (AMD EPYC).", "Our DFT code, r²SCAN DFPT Γ-point phonons with their ground state (28 atoms, 162 k-points): 23 min on 16 vCPUs (AMD EPYC).", "pydefect, finite-size charge corrections, 15 runs: 2 to 3 s each on 4 vCPUs (AMD EPYC), summing to 36 s.", "Its runs, timed or not, include those on the perfect crystal, and any on an element, but not those behind its hull of competing phases."]}}